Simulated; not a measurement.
{"formula": "La6Pt13Al4", "space_group": "Im-3m", "property": "optical response and colour of a metal", "method": {"name": "r²SCAN", "program": "dft", "known_error": "In our tests on 21 metals, its reflectance near 633 nm missed the measured one by 4 percentage points in the median, but by 19 to 28 in copper, TiN and AuAl₂, and in an earlier test by 38 in VN."}, "notes": ["The spectrum is that of independent particles, without local fields or spin–orbit coupling. The free electrons' damping isn't calculated, but taken as 0.1 eV. The transitions between bands are smeared by 0.1 eV, and their lifetimes, which would smooth peaks and dips, are left out.", "A reflectance is a flat surface's at normal incidence, and the colour is that of its mirror reflection in daylight. They and ε are means over polarisations. The film is free-standing and has that mean ε, and the sunlight is AM1.5G. The sphere is far smaller than the wavelength, and a value for a range is a mean over photon energy. The dip is the lowest clear local minimum from 390 to 750 nm, and its place is only rough.", "r²SCAN misplaces the f levels of La, so the transitions from or to them are unreliable.", "The lowest plasmon is taken as the first energy at which ε₁ rises through zero with an ε₂ under 2, or under 5 if that zero is sharp. The strongest peak of energy loss can lie far higher. Over 8 eV ε₁ often grazes zero, so the plasmon can be many eV wide, and another zero could have counted. Its energy hasn't been tested against measurement."], "values": {"unscreened_plasma_energy_of_free_electrons_eV": 2.05, "lowest_plasmon_eV": 12.55, "interband_onset_eV": null, "reflectance_percent": {"450 nm": 41, "550 nm": 49, "633 nm": 58, "650 nm": 57}, "permittivity_at_633_nm": {"ε1": -4.4, "ε2": 19}, "dip_in_reflectance": {"wavelength_nm": 470, "reflectance_percent": 40}, "interband_ε2": {"0.5 eV": 40, "0.75 eV": 42, "1 eV": 56, "1.25 eV": 49, "1.5 eV": 33, "2 eV": 18, "3 eV": 13, "5 eV": 8.9}, "plasmonic_quality_−ε1/ε2_at_633_nm": 0.23, "colour_CIELAB": {"L*": 76, "a*": 5, "b*": 10, "C*": 11}, "sunlight_absorbed_by_an_opaque_piece_percent": 43, "daylight_through_a_10_nm_film_percent": 32, "absorption_of_a_small_sphere_in_water_um2_per_um3": {"400 to 700 nm": 17, "700 to 1350 nm": 4.1}, "mean_interband_ε2_from_800_to_2500_nm": 45}, "structure": {"cell": {"a": 9.737}, "sites": [["La", "12e", 0.3016, 0, 0], ["Pt", "2a", 0, 0, 0], ["Pt", "24h", 0, 0.3179, 0.3179], ["Al", "8c", 0.25, 0.25, 0.25]], "relaxed_in": "r²SCAN", "starting_structure": "a guess, made by putting other elements into another crystal's structure, and relaxing or resizing it with learned potentials"}, "ground_state": {"method": "r²SCAN", "program": "dft", "energy_above_hull_meV_per_atom": 1, "magnetic_order": "none"}, "notes_on_the_results": {"notes": ["The mean ε₁ first rises through zero at 0.25 eV, but with an ε₂ of 86 that is too damped to count as a plasmon. The lowest zero that is sharp, or has little loss, is the plasmon at 12.55 eV.", "Up to 8 eV, the mean ε₂ of the transitions between bands has local peaks of 61 at 1.1 eV and 14 at 3.4 eV. It is already over 1 at 0.3 eV, the lowest energy that is looked at, so no onset is given. A clear window, in which it stays under 1 just above the plasmon, is looked for only where the plasmon lies under 5 eV.", "The absorption of a small sphere of it in water has no strong, clear peak between 0.5 and 5 eV, but rises to 55 μm² per μm³ by 5 eV. The sphere's plasmon needs ε₁ near −3.5 and a small ε₂.", "The remaining notes are on the crystal's structure and ground state.", "Spin–orbit coupling takes the ground state's density of states at the Fermi level from 0.36 to 0.27 per eV per atom."]}, "run_times": {"this_property": ["r²SCAN single point with independent-particle optics (23 atoms, 5×5×5 k-mesh, 426 bands, k·p interpolation between the k-points): 5.4 min on 4 vCPUs (Intel Xeon)."]}}